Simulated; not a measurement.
{"formula": "TaC", "space_group": "Fm-3m", "property": "relaxed structure and ground state", "method": {"name": "r²SCAN-L", "program": "VASP 6.6.1", "in_general": "The crystal is relaxed with density functional theory in VASP, a plane-wave PAW code, using r²SCAN-L, a meta-GGA functional that takes the density's Laplacian in place of the orbitals' kinetic energy, with spin. DFT starts from a learned potential's guess (PET-MAD or PET-OMat) where that lies near the starting structure, and from the starting structure too where the guess goes far. A few collinear magnetic orders are tried wherever a moment survives, and the relaxation keeps the starting symmetry unless such an order lowers it. All this is at 0 K, for perfectly ordered crystals, without zero-point energy, spin–orbit coupling, a Hubbard U or long-range dispersion forces. VASP gives the energies, forces and stresses, and our own optimiser moves the atoms and the cell, with the stress corrected for the finite cutoff. With moments it converges badly in VASP at these settings. In our tests on 16 small magnets a tenth of its runs failed, and only four crystals had a result after four or more hours on 16 CPUs. Four elements that it doesn't take here converged in it to energies that seem too low by over 0.1 eV per atom, and a compound could do the same.", "caveats": ["In our tests this functional took one or more elements, which it isn't run on, to energies that seem too low by over 0.1 eV per atom. A compound could do the same."]}, "values": {"volume_Å3_per_atom": 11.21, "density_g_per_cm3": 14.29, "formation_energy_eV_per_atom": -0.613, "band_gap_eV": 0.0, "magnetic_order": "none"}, "structure": {"cell": {"a": 4.476}, "sites": [["Ta", "4a", 0, 0, 0], ["C", "4b", 0.5, 0.5, 0.5]], "relaxed_in": "r²SCAN-L", "starting_structure": "a measured one from the Crystallography Open Database", "before_relaxation": {"space_group": "Fm-3m", "cell": {"a": 4.454}, "sites": [["Ta", "4a", 0, 0, 0], ["C", "4b", 0.5, 0.5, 0.5]]}}, "measured": ["Measured at an unlisted temperature: a = 4.454 Å (Wyckoff, Crystal Structures, volume 1, 1963; COD 9008731). The relaxed volume is 1.5% larger."], "notes_on_the_results": {"notes": ["Relaxed TaC: space group Fm-3m, 2 atoms in the primitive cell, 11.21 Å³ per atom, 14.29 g/cm³", "Neighbours: Ta has 6 C at 2.24 Å and 12 Ta at 3.16 Å [TaC₆ octahedron]. C has 6 Ta at 2.24 Å.", "Formation energy: −0.613 eV per atom, from bcc Ta (space group Im-3m) and graphite (space group P6_3/mmc).", "Magnetism: no moments. No lower state came from starting with parallel spins.", "Band gap (r²SCAN-L): none, so it is a metal. The density of states at the Fermi level, averaged over about 0.1 eV, is 0.32 per eV per atom."]}, "run_times": {"this_calculation": ["VASP, r²SCAN-L single point, 3 runs (2 atoms, light settings): from 36 s (12×12×12 k-mesh) to 66 s (12×12×12 k-mesh, spin-polarised) on 4 vCPUs, summing to 2.7 min.", "The learned potential PET-OMat, finite-difference Hessian to precondition DFT's relaxation, 2 runs (2 atoms): 8 to 10 s each on 4 vCPUs (Intel Xeon).", "VASP, r²SCAN-L relaxation, 2 runs (2 atoms, 3 steps): 85 s (13×13×13 k-mesh) and 2.5 min (17×17×17 k-mesh) on 4 vCPUs.", "VASP, r²SCAN-L single point with band energies (2 atoms, 2,000 k-points, bands at 177 k-points): 91 s on 4 vCPUs (AMD EPYC).", "Together these used 34 vCPU-minutes."]}}